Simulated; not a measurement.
{"formula": "SbO2F", "space_group": "Cc", "property": "point defect", "of": {"defect": "Si on Sb's site"}, "method": {"name": "r²SCAN supercell at one k-point, searched from several starting structures in PBEsol, relaxed in VASP, given its energies by single points in our DFT code, corrected for its size, and set against HSE06's band edges", "program": "VASP 6.6.1 for the supercells' structures, with our DFT code for their energies, our DFT code for the band edges and the permittivity, and pydefect 0.10.1 for the correction", "known_error": "Twenty-four acceptors' levels were 0.26 eV from measured ones on average, and mostly too deep; formation energies were 0.5 eV off for Schottky and Frenkel pairs, nearly all in halides, and a like calculation of neutral oxygen vacancies was 0.8 eV off. All those tests but the oxygen vacancies' had VASP's energies for the supercells, and not our DFT code's. The cells weren't relaxed again in our DFT code, which would usually change the energies only slightly. A capture's relaxation and emission peak are more sensitive to that."}, "notes": ["Charges from +1 to −1 were calculated, in a supercell of 64 atoms whose images lie 10.1 Å apart. There, at one mean-value k-point, away from Γ, VASP relaxed twelve defect structures with PBEsol, and then, with r²SCAN, the best at each charge that the defect held. A relaxation stops, often at its first step in the second functional, once it is predicted to gain under 4 meV more in the first or 8 meV in the second, and that gain is counted. One that runs out of steps may have up to 50 meV left. The size correction (after Kumagai and Oba) uses a static permittivity of 8.8 to 14.1 by axis.", "The remaining notes are on the crystal's structure and ground state.", "The gap in r²SCAN is typically 20 to 30% too narrow, by our tests."], "caution": "Some of these results are doubtful; see the notes after them.", "values": {"host_band_gap_eV": 3.23, "stable_charges": [1, 0, -1], "transition_levels": [{"charges": "+1/0", "above_valence_band_eV": 1.34, "below_conduction_band_eV": 1.9}, {"charges": "0/-1", "above_valence_band_eV": 1.34, "below_conduction_band_eV": 1.89}], "formation_energy_with_fermi_level_at_valence_band_top_eV": {"+1": null, "0": 2.88, "-1": 4.22}, "formation_energy_with_fermi_level_in_mid_gap_eV": 2.6, "growth_for_these_energies": {"chemical_potentials_from_elements_at_0_K_eV": {"Si": -8.71, "Sb": -4.17}, "in_equilibrium_with": ["the phases into which the crystal would decompose, in its place", "solid Sb₂O₅", "solid SbOF₃ (structure by analogy)", "solid SbF₄ from the Materials Project", "solid SiF₄ from the Materials Project"]}, "unpaired_electrons": {"+1": null, "0": 1, "-1": 0}, "capture_of_a_carrier": {"charge_before": 0, "captures": "electron", "zero_phonon_line_eV": 1.89, "relaxation_energy_eV": 1.84, "mean_phonon_energy_meV": 51, "huang_rhys_factor": 36.1, "classical_barrier_to_nonradiative_capture_eV": 0.0, "emission_peak_if_radiative_eV": null, "emission_width_at_300_K_eV": null}}, "structure": {"cell": {"a": 8.618, "b": 5.17, "c": 5.468, "beta": 124.58}, "sites": [["Sb", "4a", 0, 0.2185, 0], ["O", "4a", 0.0665, 0.0781, 0.7489], ["O", "4a", 0.2403, 0.3804, 0.2622], ["F", "4a", 0.4315, 0.0559, 0.7495]], "relaxed_in": "r²SCAN", "starting_structure": "a calculated one from the Materials Project"}, "ground_state": {"method": "r²SCAN", "program": "our DFT code", "energy_above_hull_meV_per_atom": 24, "magnetic_order": "none"}, "notes_on_the_results": {"notes": ["Aligned by the mean electrostatic potential, HSE06's valence-band top lies 0.92 eV below r²SCAN's, and its conduction-band bottom 0.24 eV above r²SCAN's, whose gap is 2.08 eV with the supercell's settings. These values leave out spin–orbit coupling, which hardly changes the ground state's gap. Unless it is said below, a deep level stays put while those edges move, so its depth changes by that edge's shift.", "The formation energies and levels are from single points in our DFT code with r²SCAN, at the same k-point, on the structures that VASP relaxed: the perfect cell's and the defect's at charges of +1, 0 and −1. The elements' energies are our DFT code's too, as the chemical potentials are. The structures, the spins, the orbitals that decide which states count and the relaxation that follows a capture are VASP's. So are r²SCAN's own gap and band edges above.", "At a charge of −1, it has 4 O at 1.63 to 1.68 Å, where Sb had 4 O at 1.91 Å and 2 F at 2.09 to 2.12 Å (of which 2 F are now 2.56 to 2.67 Å away), and lies 0.4 Å off the site. At a charge of 0, with one unpaired electron and 86% of the atoms' spin on two O, it has 4 O at 1.63 to 1.73 Å and 1 F at 1.83 Å, where Sb had 4 O at 1.91 Å and 2 F at 2.09 to 2.12 Å (of which 1 F is now 2.50 Å away), and lies 0.3 Å off the site. At a charge of +1, it has 4 O at 1.60 to 1.85 Å and 1 F at 1.66 Å, where Sb had 4 O at 1.91 Å and 2 F at 2.09 to 2.12 Å (of which 1 F is now 2.66 Å away), and lies 0.5 Å off the site, and one O atom has moved 1.0 Å off its site, and two O have formed a bond of 1.48 Å.", "By these energies the crystal can't form from F₂ and O₂ at 1000 K and 1 bar (−1.09 eV for F and −1.10 eV for O), so, of the growths that its competing phases allow, the one that needs the least of those gases is taken, whether or not it is the best. These energies put the crystal 7 meV per atom above its competing phases of other formulas, which is within the functional's error, so it is taken as level with them, which narrows the chemical potentials' range or fixes them.", "At a charge of 0 the defect can capture an electron from the conduction-band bottom, which frees 1.89 eV. The atoms then move, by 4.6 amu^½ Å in mass-weighted distance, and give 1.84 eV to phonons, so the emission peaks at 0.05 eV. Of that relaxation, 0.39 eV is the correction for the cell's size, mostly for the ions' polarisation beyond it. The motion and its forces are only those within the cell. By the forces that set off that motion, the phonons' mean energy is 51 meV, and so the Huang–Rhys factor is 36. That makes the band 0.72 eV wide at half its height in the cold, and 0.83 eV at 300 K. The two states' parabolas cross 0.00 eV up, which is the classical barrier to capture without light. Any error in HSE06's gap passes into these energies. Stiff modes rule the phonons' mean energy, so the Huang–Rhys factor is a lower bound. By these energies so much of what the capture frees goes to phonons that it would hardly give light, so its peak and width are only for information. In our tests in GaN, this method's emission peaks were 0.15 to 0.9 eV too low.", "The charge 0 is stable by only 0.01 eV, which is within this method's error, so it may not be stable at all. This Si has no valence electron left to give once the defect's charge is −1, so at +1 the further holes are on the host's atoms. Only the nearest neighbours are listed, so longer bonds may be left out. HSE06 often makes so wide a gap too narrow, by a few tenths of an eV or, in the widest, by over 2 eV, so levels may lie further from one edge or both than is given, and one just inside the true gap may be missed. The edges' error also passes into the formation energies of charged states, and of those with a shallow or localised carrier.", "With two or more holes, this defect may have a lower structure than the search found, since two O atoms can then bond, and not every pair was tried. So the values that this is likeliest to change aren't given, and the others are for the structures that were found.", "The remaining notes are on the crystal's structure and ground state.", "The crystal lies 24 meV per atom above another structure of this formula, one from our own calculations in space group P2_1/c, whose strongest bonds, judged by their lengths, form layers."]}, "run_times": {"this_property": ["Our DFT code, r²SCAN single point, 5 runs: from 8 s (8 atoms, 100 k-points) to 58 s (64 atoms, 1 k-point, spin-polarised) on 4 vCPUs (Intel Xeon), summing to 2.8 min.", "Our DFT code, HSE06 single point with band energies (8 atoms, 100 k-points, bands at 2 k-points): 24 s on 16 vCPUs (Intel Xeon).", "Our DFT code, r²SCAN single point with band energies (8 atoms, 196 k-points, bands at 4 k-points): 11 s on 4 vCPUs (Intel Xeon).", "Our DFT code, r²SCAN DFPT Γ-point phonons, permittivity and Born charges with their ground state (8 atoms, 144 k-points, further k-points of its own for the field's response): 36 s on 16 vCPUs (Intel Xeon).", "pydefect, finite-size charge corrections, 14 runs: 1 to 4 s each on 4 vCPUs (AMD EPYC), summing to 30 s.", "Its runs, timed or not, include those on the perfect crystal, and any on an element, but not those behind its hull of competing phases."]}}